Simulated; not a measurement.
{"formula": "Ba2PbOsO6", "space_group": "P-1", "property": "Bader charges", "method": {"name": "r²SCAN, with Bader's analysis of the density", "program": "our DFT code", "known_error": "In our tests on over 100 crystals, our DFT code's and VASP's mean charges of an element differed by 0.01 e in the median, and by about 0.3 e at most, in perchlorates, where our DFT code's match a calculation with all the electrons."}, "notes": ["A Bader charge is not an oxidation state: in a salt it's usually smaller, and in an alloy it also counts how the atoms share the space.", "Our own script averages the atoms' charges, and gives any maximum of the density on a bond between two like atoms of a non-metal or metalloid to those atoms.", "Electrons between the atoms, as in an electride, count as an atom's unless the density has a maximum there.", "The values leave out spin–orbit coupling.", "The remaining notes are on the crystal's structure and ground state.", "The crystal's structure is within 0.1 Å of space group C2/m.", "Without a U, r²SCAN can turn an insulating oxide or halide with moments into a metal.", "The magnetic orders were compared without spin–orbit coupling, which is strong on Os, and can change which is lowest.", "r²SCAN can give a metal moments that are too large, or that the real one lacks, and can choose the wrong order."], "values": {"mean_charges_e": {"Ba": 1.6, "Pb": 1.41, "Os": 2.51, "O": -1.19}, "mean_basin_volumes_Å3": {"Ba": 23.6, "Pb": 19.3, "Os": 10.1, "O": 13.7}}, "structure": {"cell": {"a": 6.006, "b": 6.012, "c": 6.119, "alpha": 118.57, "beta": 90.68, "gamma": 119.86}, "sites": [["Ba", "2i", 0.2468, 0.493, 0.7386], ["Pb", "1a", 0, 0, 0], ["Os", "1f", 0.5, 0, 0.5], ["O", "2i", 0.2262, 0.9895, 0.6676], ["O", "2i", 0.2888, 0.924, 0.2053], ["O", "2i", 0.319, 0.5573, 0.3279]], "relaxed_in": "r²SCAN", "starting_structure": "a calculated one, made by putting other elements into a structure from the Materials Project or the Crystallography Open Database and relaxing it with the learned potential PET-OMat"}, "ground_state": {"method": "r²SCAN", "program": "our DFT code", "energy_above_hull_meV_per_atom": 49, "magnetic_order": "ferromagnetic"}, "notes_on_the_results": {"notes": ["The remaining notes are on the crystal's structure and ground state.", "The crystal's relaxation began in space group R-3 with 10 atoms in the primitive cell, and didn't keep that symmetry.", "Spin–orbit coupling takes the ground state's density of states at the Fermi level from 0.37 to 0.29 per eV per atom."]}, "run_times": {"this_property": ["Our DFT code, r²SCAN single point with Bader charges (20 atoms, 256 k-points, spin-polarised): 2.9 min on 16 vCPUs (Intel Xeon)."]}}